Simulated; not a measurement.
{"formula": "AmBrCl", "space_group": "Pnma", "property": "Bader charges", "method": {"name": "r²SCAN+rVV10, with Bader's analysis of the density", "program": "our DFT code", "known_error": "In our tests on over 100 crystals, our DFT code's and VASP's mean charges of an element differed by 0.01 e in the median, and by about 0.3 e at most, in perchlorates, where our DFT code's match a calculation with all the electrons."}, "notes": ["A Bader charge is not an oxidation state: in a salt it's usually smaller, and in an alloy it also counts how the atoms share the space.", "Our own script averages the atoms' charges, and gives any maximum of the density on a bond between two like atoms of a non-metal or metalloid to those atoms.", "The values leave out spin–orbit coupling.", "The remaining notes are on the crystal's structure and ground state.", "Nearly all the compounds of Am from which the hull is built are copies of like elements' compounds, so a missing competing phase is likelier than usual.", "In our tests against measurement, r²SCAN bound trivalent americium too weakly, by about 0.8 eV for each Am atom, and tetravalent by 0.4. So it can make americium divalent where it really isn't.", "r²SCAN puts the filled 5f levels of americium too high and the empty ones too low, so the real gap may be much wider than r²SCAN's, as it was by 1.5 to 2 eV in our tests of three dioxides.", "With spin–orbit coupling a gap in r²SCAN+rVV10 is usually too narrow, so it needn't be nearer the real one than the gap without.", "r²SCAN+rVV10 can choose the wrong magnetic order, or give one to a crystal that really has none."], "structure": {"cell": {"a": 7.726, "b": 4.479, "c": 9.019}, "sites": [["Am", "4c", 0.2332, 0.25, 0.1277], ["Br", "4c", 0.4714, 0.25, 0.8325], ["Cl", "4c", 0.3563, 0.25, 0.4347]], "relaxed_in": "r²SCAN+rVV10", "starting_structure": "a guess, made by putting other elements into another crystal's structure, with its cell estimated from like compounds, by learned potentials and a fit to DFT's volumes"}, "values": {"mean_charges_e": {"Am": 1.53, "Br": -0.75, "Cl": -0.78}, "mean_basin_volumes_Å3": {"Am": 22.4, "Br": 31.3, "Cl": 24.4}}, "ground_state": {"method": "r²SCAN+rVV10", "program": "our DFT code", "energy_above_hull_meV_per_atom": 0, "magnetic_order": "ferromagnetic"}, "run_times": {"this_property": ["Our DFT code, r²SCAN+rVV10 single point with Bader charges (12 atoms, 144 k-points, spin-polarised): 49 s on 16 vCPUs (Intel Xeon)."]}}